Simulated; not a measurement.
{"formula": "C15H18O3S", "space_group": "P2_1", "property": "electric field gradients and quadrupole couplings", "method": {"name": "r²SCAN+rVV10", "program": "dft", "known_error": "In our tests on 74 crystals, 83 quadrupole couplings of various elements lay typically 10% from the measured ones, and within 25% four times in five, though small ones can be far off."}, "notes": ["The gradients are for atoms at rest. Vzz is the tensor's principal value of largest size. A coupling is the size of eQVzz/h, for the isotope's tabulated quadrupole moment Q (Stone, IAEA, INDC(NDS)-0833, 2021). A site's number counts its element's sites in the structure's order.", "Our tests had no ²H. Where water or a CH₃, NH₃ or NH₄ group turns, a measured coupling is an average, and can be far smaller.", "The remaining notes are on the crystal's structure and ground state.", "In a crystal of molecules, the gap in r²SCAN+rVV10 was typically 35 to 45% narrower than by G₀W₀ in our tests."], "caution": "Some of these results are doubtful; see the notes after them.", "values": {"sites": {"C1": {"Vzz_1e21_V_per_m2": -1.07, "asymmetry": 0.98}, "C2": {"Vzz_1e21_V_per_m2": 0.75, "asymmetry": 0.79}, "C3": {"Vzz_1e21_V_per_m2": 0.84, "asymmetry": 0.71}, "C4": {"Vzz_1e21_V_per_m2": 2.25, "asymmetry": 0.31}, "C5": {"Vzz_1e21_V_per_m2": 3.66, "asymmetry": 0.25}, "C6": {"Vzz_1e21_V_per_m2": 2.39, "asymmetry": 0.15}, "C7": {"Vzz_1e21_V_per_m2": 0.99, "asymmetry": 0.6}, "C8": {"Vzz_1e21_V_per_m2": 4.96, "asymmetry": 0.18}, "C9": {"Vzz_1e21_V_per_m2": 3.03, "asymmetry": 0.29}, "C10": {"Vzz_1e21_V_per_m2": 2.36, "asymmetry": 0.22}, "C11": {"Vzz_1e21_V_per_m2": 2.43, "asymmetry": 0.91}, "C12": {"Vzz_1e21_V_per_m2": 2.51, "asymmetry": 0.35}, "C13": {"Vzz_1e21_V_per_m2": 1.76, "asymmetry": 0.91}, "C14": {"Vzz_1e21_V_per_m2": 3.14, "asymmetry": 0.32}, "C15": {"Vzz_1e21_V_per_m2": 1.2, "asymmetry": 0.28}, "H1": {"Vzz_1e21_V_per_m2": 2.76, "asymmetry": 0.03, "isotope": "2H", "quadrupole_coupling_size_MHz": 0.191, "highest_NQR_line_MHz": 0.145}, "H2": {"Vzz_1e21_V_per_m2": 2.79, "asymmetry": 0.08, "isotope": "2H", "quadrupole_coupling_size_MHz": 0.193, "highest_NQR_line_MHz": 0.149}, "H3": {"Vzz_1e21_V_per_m2": 2.79, "asymmetry": 0.01, "isotope": "2H", "quadrupole_coupling_size_MHz": 0.193, "highest_NQR_line_MHz": 0.145}, "H4": {"Vzz_1e21_V_per_m2": 2.78, "asymmetry": 0.03, "isotope": "2H", "quadrupole_coupling_size_MHz": 0.192, "highest_NQR_line_MHz": 0.146}, "H5": {"Vzz_1e21_V_per_m2": 2.83, "asymmetry": 0.03, "isotope": "2H", "quadrupole_coupling_size_MHz": 0.195, "highest_NQR_line_MHz": 0.148}, "H6": {"Vzz_1e21_V_per_m2": 2.84, "asymmetry": 0.05, "isotope": "2H", "quadrupole_coupling_size_MHz": 0.196, "highest_NQR_line_MHz": 0.15}, "H7": {"Vzz_1e21_V_per_m2": 2.76, "asymmetry": 0.01, "isotope": "2H", "quadrupole_coupling_size_MHz": 0.191, "highest_NQR_line_MHz": 0.143}, "H8": {"Vzz_1e21_V_per_m2": 2.71, "asymmetry": 0.02, "isotope": "2H", "quadrupole_coupling_size_MHz": 0.187, "highest_NQR_line_MHz": 0.141}, "H9": {"Vzz_1e21_V_per_m2": 2.77, "asymmetry": 0.02, "isotope": "2H", "quadrupole_coupling_size_MHz": 0.191, "highest_NQR_line_MHz": 0.144}, "H10": {"Vzz_1e21_V_per_m2": 2.9, "asymmetry": 0.05, "isotope": "2H", "quadrupole_coupling_size_MHz": 0.201, "highest_NQR_line_MHz": 0.153}, "H11": {"Vzz_1e21_V_per_m2": 2.8, "asymmetry": 0.02, "isotope": "2H", "quadrupole_coupling_size_MHz": 0.194, "highest_NQR_line_MHz": 0.146}, "H12": {"Vzz_1e21_V_per_m2": 2.8, "asymmetry": 0.08, "isotope": "2H", "quadrupole_coupling_size_MHz": 0.193, "highest_NQR_line_MHz": 0.149}, "H13": {"Vzz_1e21_V_per_m2": 2.72, "asymmetry": 0.02, "isotope": "2H", "quadrupole_coupling_size_MHz": 0.188, "highest_NQR_line_MHz": 0.142}, "H14": {"Vzz_1e21_V_per_m2": 2.82, "asymmetry": 0.03, "isotope": "2H", "quadrupole_coupling_size_MHz": 0.195, "highest_NQR_line_MHz": 0.148}, "H15": {"Vzz_1e21_V_per_m2": 2.84, "asymmetry": 0.06, "isotope": "2H", "quadrupole_coupling_size_MHz": 0.196, "highest_NQR_line_MHz": 0.15}, "H16": {"Vzz_1e21_V_per_m2": 2.79, "asymmetry": 0.04, "isotope": "2H", "quadrupole_coupling_size_MHz": 0.193, "highest_NQR_line_MHz": 0.146}, "H17": {"Vzz_1e21_V_per_m2": 2.79, "asymmetry": 0.05, "isotope": "2H", "quadrupole_coupling_size_MHz": 0.193, "highest_NQR_line_MHz": 0.147}, "H18": {"Vzz_1e21_V_per_m2": 2.81, "asymmetry": 0.04, "isotope": "2H", "quadrupole_coupling_size_MHz": 0.194, "highest_NQR_line_MHz": 0.148}, "O1": {"Vzz_1e21_V_per_m2": -17.6, "asymmetry": 0.28, "Vzz_axis": "at 89° to its shortest bond (to C)", "isotope": "17O", "quadrupole_coupling_size_MHz": 10.9, "highest_NQR_line_MHz": 3.22}, "O2": {"Vzz_1e21_V_per_m2": 12.1, "asymmetry": 0.22, "Vzz_axis": "towards a neighbouring S", "isotope": "17O", "quadrupole_coupling_size_MHz": 7.5, "highest_NQR_line_MHz": 2.23}, "O3": {"Vzz_1e21_V_per_m2": 12.1, "asymmetry": 0.09, "Vzz_axis": "towards a neighbouring S", "isotope": "17O", "quadrupole_coupling_size_MHz": 7.49, "highest_NQR_line_MHz": 2.24}, "S": {"Vzz_1e21_V_per_m2": -1.27, "asymmetry": 0.41, "isotope": "33S", "quadrupole_coupling_size_MHz": 2.13, "highest_NQR_line_MHz": 1.1}}}, "structure": {"cell": {"a": 6.989, "b": 9.734, "c": 9.965, "beta": 106.27}, "sites": [["C", "2a", 0.0012, 0, 0.3307], ["C", "2a", 0.0426, 0.7001, 0.0394], ["C", "2a", 0.0697, 0.8533, 0.3755], ["C", "2a", 0.1, 0.3431, 0.1754], ["C", "2a", 0.1118, 0.2952, 0.0466], ["C", "2a", 0.1735, 0.0915, 0.4065], ["C", "2a", 0.2134, 0.4742, 0.3947], ["C", "2a", 0.2252, 0.8671, 0.5154], ["C", "2a", 0.2425, 0.431, 0.2573], ["C", "2a", 0.2695, 0.3406, -0.0014], ["C", "2a", 0.317, 0.0065, 0.5225], ["C", "2a", 0.3726, 0.0564, 0.3937], ["C", "2a", 0.403, 0.4726, 0.2071], ["C", "2a", 0.417, 0.4294, 0.0748], ["C", "2a", 0.4279, 0.9726, 0.9952], ["H", "2a", 0.0082, 0.1519, 0.8781], ["H", "2a", 0.024, 0.8119, 0.7858], ["H", "2a", 0.0332, 0.5144, 0.7822], ["H", "2a", 0.0489, 0.2836, 0.6176], ["H", "2a", 0.0807, 0.6192, 0.9754], ["H", "2a", 0.0569, 0.4617, 0.3895], ["H", "2a", 0.1319, 0.527, 0.6385], ["H", "2a", 0.1439, 0.8049, 0.3044], ["H", "2a", 0.1815, 0.7549, 0.088], ["H", "2a", 0.1448, 0.1968, 0.4294], ["H", "2a", 0.2529, 0.5811, 0.4202], ["H", "2a", 0.2793, 0.305, 0.8975], ["H", "2a", 0.3025, 0.411, 0.4805], ["H", "2a", 0.2775, 0.9452, 0.9344], ["H", "2a", 0.3889, 0.9775, 0.3209], ["H", "2a", 0.4275, 0.0836, 0.0108], ["H", "2a", 0.4606, 0.9229, 0.0972], ["H", "2a", 0.4822, 0.1379, 0.4125], ["O", "2a", 0.2615, 0.783, 0.6091], ["O", "2a", 0.2503, 0.0975, 0.7473], ["O", "2a", 0.4898, 0.7126, 0.3365], ["S", "2a", 0.4159, 0.0855, 0.6878]], "relaxed_in": "r²SCAN+rVV10", "starting_structure": "a measured one from the Crystallography Open Database"}, "ground_state": {"method": "r²SCAN+rVV10", "program": "dft", "energy_above_hull_meV_per_atom": 183, "magnetic_order": "none"}, "notes_on_the_results": {"notes": ["By Löwdin's projections, O1's p orbital along the axis of Vzz holds 1.84 electrons, and the two across it 1.44 each on average; O2's p orbital along the axis of Vzz holds 1.45 electrons, and the two across it 1.76 each on average; O3's p orbital along the axis of Vzz holds 1.45 electrons, and the two across it 1.76 each on average. These counts move charge from anions to cations, so they compare only between sites with like neighbours, and to about 0.03 electron. In our tests such counts followed large changes of a gradient, but not always those of about 10%.", "Where the asymmetry is near 1, Vzz's sign and axis say little."]}, "run_times": {"this_property": ["r²SCAN+rVV10 single point with electric field gradients (74 atoms, 60 k-points): 40 s on 16 vCPUs (Intel Xeon).", "r²SCAN+rVV10 single point (74 atoms, 60 k-points): 37 s on 16 vCPUs (AMD EPYC).", "Together these used 21 vCPU-minutes."]}}